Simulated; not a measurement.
{"formula": "Y11Fe4Ga9", "space_group": "Cmmm", "property": "Bader charges", "method": {"name": "r²SCAN, with Bader's analysis of the density", "program": "our DFT code", "known_error": "In our tests on over 100 crystals, our DFT code's and VASP's mean charges of an element differed by 0.01 e in the median, and by about 0.3 e at most, in perchlorates, where our DFT code's match a calculation with all the electrons."}, "notes": ["Sites are numbered by element in the order of the structure's list, and are given only where an element's atoms differ by 0.05 e or more.", "A Bader charge is not an oxidation state: in a salt it's usually smaller, and in an alloy it also counts how the atoms share the space.", "Our own script averages the atoms' charges, and gives any maximum of the density on a bond between two like atoms of a non-metal or metalloid to those atoms.", "Electrons between the atoms, as in an electride, count as an atom's unless the density has a maximum there.", "The remaining notes are on the crystal's structure and ground state.", "r²SCAN puts the magnetic metals Cr, Fe and Co too low in energy beside many of their compounds, so one that has been made can seem unstable, most of all where that element is among its competing phases.", "r²SCAN can give a metal moments that are too large, or that the real one lacks, and can choose the wrong order."], "values": {"mean_charges_e": {"Y": 1.43, "Fe": -1.09, "Ga": -1.26}, "charges_of_unlike_sites_e": {"Y1": 1.49, "Y2": 1.46, "Y3": 1.42, "Y4": 1.47, "Y5": 1.39, "Ga1": -0.93, "Ga2": -1.31, "Ga3": -1.3}, "mean_basin_volumes_Å3": {"Y": 16.9, "Fe": 20.3, "Ga": 27.3}}, "structure": {"cell": {"a": 13.646, "b": 20.437, "c": 3.679}, "sites": [["Y", "2a", 0, 0, 0], ["Y", "4g", 0.3007, 0, 0], ["Y", "4i", 0, 0.1697, 0], ["Y", "4i", 0, 0.3702, 0], ["Y", "8p", 0.2437, 0.1696, 0], ["Fe", "8q", 0.1476, 0.4025, 0.5], ["Ga", "2c", 0.5, 0, 0.5], ["Ga", "8q", 0.1033, 0.2694, 0.5], ["Ga", "8q", 0.1494, 0.0704, 0.5]], "relaxed_in": "r²SCAN", "starting_structure": "a guess, made by putting other elements into a known structure and scaling its cell"}, "ground_state": {"method": "r²SCAN", "program": "our DFT code", "energy_above_hull_meV_per_atom": 183, "magnetic_order": "antiferromagnetic"}, "run_times": {"this_property": ["Our DFT code, r²SCAN single point with Bader charges (48 atoms, 84 k-points, spin-polarised): 5.4 min on 16 vCPUs (Intel Xeon)."]}}